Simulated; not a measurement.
{"formula": "BaMo4O8(PO4)2", "space_group": "I-42m", "property": "point defect", "of": {"defect": "O vacancy", "site": ["O", "8i", 0.1291, 0.1291, 0.5865]}, "method": {"name": "HSE06 supercell at one k-point, with the atoms held where r²SCAN left them after a search in PBEsol, and corrected for its size", "program": "VASP 6.6.1, with our DFT code for the band gap and the permittivities, and pydefect 0.10.1 for the correction", "known_error": "Seven anion vacancies' levels were 0.5 eV from measured ones on average."}, "notes": ["Charges from +2 to −2 were calculated, in a supercell of 92 atoms whose images lie 10.6 Å apart. There, at one mean-value k-point, away from Γ, VASP relaxed twelve defect structures with PBEsol, and then, with r²SCAN, the best at each charge that the defect held. A relaxation stops, often at its first step in the second functional, once it is predicted to gain under 4 meV more in the first or 8 meV in the second, and that gain is counted. One that runs out of steps may have up to 50 meV left. The size correction (after Kumagai and Oba) uses a static permittivity of 7.6 to 9.0 by axis. Of three sites it is on the one that is lowest at a charge of +2, by 0.01 and 0.52 eV in PBEsol. Its other charges were started only there, and on another site its levels may differ.", "The remaining notes are on the crystal's structure and ground state.", "The gap in r²SCAN is typically 20 to 30% too narrow, by our tests."], "caution": "Some of these results are doubtful; see the notes after them.", "values": {"host_band_gap_eV": 3.21, "stable_charges": [2, 1, 0, -1], "transition_levels": [{"charges": "+2/+1", "above_valence_band_eV": 0.35, "below_conduction_band_eV": 2.87}, {"charges": "+1/0", "above_valence_band_eV": 1.15, "below_conduction_band_eV": 2.06}, {"charges": "0/-1", "above_valence_band_eV": 2.63, "below_conduction_band_eV": 0.58}]}, "structure": {"cell": {"a": 7.475, "c": 11.254}, "sites": [["Ba", "2a", 0, 0, 0], ["Mo", "8i", 0.1219, 0.1219, 0.3697], ["P", "4c", 0, 0.5, 0], ["O", "8i", 0.1291, 0.1291, 0.5865], ["O", "8i", 0.1411, 0.1411, 0.2211], ["O", "16j", 0.1144, 0.3744, 0.9222]], "relaxed_in": "r²SCAN", "starting_structure": "a measured one from the Crystallography Open Database"}, "ground_state": {"method": "r²SCAN", "program": "our DFT code", "energy_above_hull_meV_per_atom": 0, "magnetic_order": "none"}, "notes_on_the_results": {"notes": ["VASP then ran HSE06 on four of the defect's structures and on the perfect cell, with the atoms held. Those are the states that were stable in r²SCAN or might become so, and the hybrid hasn't tested any other charge. The valence-band top is the perfect cell's highest level, moved by r²SCAN's step from its k-point to the true top, and the gap of 3.2 eV is HSE06's by our DFT code.", "As the Fermi level rises through the gap, the defect's charge goes from +2 to +1, then 0, then −1. (+2/+1) lies 0.35 eV above the valence-band top and 2.87 eV below the conduction-band bottom. (+1/0) lies 1.15 eV above the valence-band top and 2.06 eV below the conduction-band bottom. (0/−1) lies 2.63 eV above the valence-band top and 0.58 eV below the conduction-band bottom.", "Counting from the valence-band top, the study from r²SCAN's energies, in the same gap, has (+2/+1) at 0.34 eV; (+1/0) at 1.17 eV; (0/−1) at 2.82 eV.", "At a charge of +2, its 2 nearest Mo (at first 1.94 Å away) move about 0.15 Å outwards. At a charge of +1, with one unpaired electron and 82% of the atoms' spin on two Mo, its 2 nearest Mo (at first 1.94 Å away) move about 0.05 Å outwards. At a charge of 0, its 2 nearest Mo (at first 1.94 Å away) move by under 0.05 Å on average. At a charge of −1, with one unpaired electron and 90% of the atoms' spin on two Mo, its 2 nearest Mo (at first 1.94 Å away) move by under 0.05 Å on average.", "In the study in r²SCAN, the last hole at a charge of +2 is bound hardly more deeply, if at all, than one that traps itself in the perfect crystal, which gains 0.81 eV with its self-interaction avoided. So it may belong or pass to the host, and that charge may not be stable. In the study in r²SCAN, the last electron at a charge of −1 is bound hardly more deeply, if at all, than one that traps itself in the perfect crystal, which gains 0.57 eV with its self-interaction avoided. So it may belong or pass to the host, and that charge may not be stable. In such a compound of Mo, HSE06's gap may be too wide as well as too narrow, and the levels' depths err with it."]}, "run_times": {"this_property": ["Our DFT code, r²SCAN single point (23 atoms, 3×3×3 k-mesh): 10 s on 4 vCPUs (AMD EPYC).", "Our DFT code, HSE06 single point with band energies (23 atoms, 3×3×3 k-mesh, bands at 5 k-points): 2.1 min on 16 vCPUs (AMD EPYC).", "Our DFT code, r²SCAN single point with band energies (23 atoms, 75 k-points, bands at 4 k-points): 17 s on 4 vCPUs (AMD EPYC).", "Our DFT code, r²SCAN DFPT Γ-point phonons, permittivity and Born charges with their ground state (23 atoms, 75 k-points, further k-points of its own for the field's response): 71 s on 16 vCPUs (AMD EPYC).", "pydefect, finite-size charge corrections, 16 runs: 2 to 3 s each on 4 vCPUs, summing to 38 s.", "Its runs, timed or not, include those on the perfect crystal, and the semilocal search for the defect's structures."]}}